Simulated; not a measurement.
{"property": "core-level binding energies and their shifts (XPS)", "surface": "α-cristobalite SiO₂(101) with 4.9 single silanols per nm²", "species": "What this step leaves on the surface.", "step": "Co-reactant's ligand exchange, on α-cristobalite SiO₂(101) with 4.9 single silanols per nm²: first AlMe₂(OiPr) monomer binds at O–H and loses Me as CH₄; and in this step H₂O replaces the grafted group's Me with OH, releasing CH₄", "equation": "O–AlMe(OiPr)* + H₂O → O–Al(OH)(OiPr)* + CH₄", "notation": "A star marks what is bound to the surface. The atoms before a grafted atom count the surface's hydrogens that its ligands have taken, and it may be bonded to more. Me is methyl and OiPr is isopropoxo.", "molecules": ["AlMe₂(OiPr), isopropoxodimethylaluminium (DMAI)", "H₂O, water", "CH₄, methane"], "structure_from": "r²SCAN+rVV10 in our DFT code relaxed it, after a search with a learned potential. In that functional the step's energy is -1.49 eV, where a negative one is downhill. That doesn't show that the step occurs, and the product may have lower forms.", "series": ["Core levels after a step on several surfaces: first AlMe₂(OiPr) monomer binds at X–H and loses Me as CH₄; and in this step H₂O replaces the grafted group's Me with OH, releasing CH₄, changing the surface", "Core levels after a step on α-cristobalite SiO₂(101) with 4.9 single silanols per nm²: first MMe₂(OiPr) binds at O–H and loses Me as CH₄; and in this step H₂O replaces the grafted group's Me with OH, releasing CH₄, changing the central atom M", "Core levels after a step on α-cristobalite SiO₂(101) with 4.9 single silanols per nm²: first a precursor of Al binds at O–H and loses Me as CH₄; and in this step H₂O replaces the grafted group's Me with OH, releasing CH₄, changing the rest of the precursor", "Core levels after a step on α-cristobalite SiO₂(101) with 4.9 single silanols per nm²: first AlMe₂(OiPr) monomer binds at O–H and loses Me as CH₄; and in this step H₂O replaces the grafted group's L with OH, releasing HL, changing which ligand L reacts", "Core levels after a step on α-cristobalite SiO₂(101) with 4.9 single silanols per nm²: first AlMe₂(OiPr) monomer binds at O–H and loses Me as CH₄; and in this step HY replaces the grafted group's Me with Y, releasing CH₄, changing the molecule HY"], "slab": "The slab was cut from the bulk crystal, with two sheets of tetrahedra. Its lowest layers are held at the bulk's places, and their cut bonds are capped with H. Its top was annealed with the learned potential PET-MAD-S 1.6, and r²SCAN+rVV10 then chose among several forms. Here its cell has 66 O, 32 Si, 23 H, Al and 3 C in all, on 1.63 nm², which makes 0.61 of the added species per nm².", "definition": "A binding energy is the energy that takes one electron out of that atom's core shell, with the other electrons relaxed and the nuclei held, as in the main line of an X-ray photoelectron spectrum (XPS). It counts from the clean face's vacuum level, with the substrate's own lines held where they are on the clean face, as spectra are aligned in practice. A measured spectrum counts from the sample's Fermi level, and so lies several eV lower, so it's the distances between the lines here, the substrate's included, that compare with one. A shift is this line less the other, so that a positive one is a higher binding energy. Its initial-state part is the change in the depth of the shell's Kohn–Sham level without a hole, and its final-state part is the rest, which is negative where the hole is better screened. Satellites, multiplets and vibrations are left out.", "method": "Plane-wave PAW DFT in VASP 6.6.1, in r²SCAN, HSE06 and PBEsol, all on that one structure, with a cutoff of 450 eV, real-space projectors, Gaussian smearing of 0.05 eV, the Γ point, and the Coulomb kernel cut off across the vacuum. The PAW files are O, Si_GW, H, Al_GW and C. Each energy is the difference of two self-consistent total energies, with and without the hole (ΔSCF). The hole is spherical and has no spin, and the rest of the core is frozen. The runs have no spin. The electron leaves the slab. Our own classical correction turns the thin slab, with a hole in every cell, into a thick solid with one hole. It treats the hole as a charge in a layered dielectric (after Komsa and Pasquarello, Phys. Rev. Lett. 110, 095505, 2013), whose permittivity is the slab's own answer to a field in r²SCAN. With a hole the bands' fillings are held, with few or no empty bands, so VASP's warnings of too few bands and of their order are expected. The energy is minimised until a step gains under 3 meV, or for at most 16 steps (twice, if those still gain over 30), in PBEsol from the ground state's orbitals, and then in each other functional from the last one's. That aims at the state which grows out of the ground state, though where the hole pulls an empty level down, electrons can drift into it. Charges are Bader's, from critic2, and count the hole's own. They're only a rough guide to a shift, since a hole makes its atom's basin swell, and the border between two atoms of one element moves easily. So a species' gain of Bader electrons overstates what the hole draws from the slab, most of all where its atom is bonded to the surface. A bond here is a distance within about 0.4 Å of the sum of two covalent radii. For H that is 0.3 Å, so a line's fragment may be named without an H that bridges to the surface.", "scale": "The calculation gives only differences, so each functional is made to match one measured line of each element, which no shift depends on: Al 2p3/2 at 72.7 eV from the Fermi level in aluminium (as given by Preobrajenski et al., 2021), with HSE06 made to match r²SCAN on AlCl3 gas instead; O 1s at 539.9 eV in H2O gas (as given by Ozaki et al., 2016); C 1s at 290.84 eV in CH4 gas (as given by Wang and Chong, 2025); Si 2p3/2 at 107.1 eV in SiH4 gas (our estimate from the 107.3 eV that Ozaki et al., 2016 give for Si 2p, which we take for the doublet's centre). ", "known_errors": "Our lab check was on OH, water and small molecules on oxides, half of them on TiO₂. r²SCAN missed 14 measured shifts between two lines of one element in one sample by 0.30 eV on average, or 11% of their mean size (HSE06 by 0.31 eV and PBEsol by 0.29 eV), and by 1.1 at most, and had the right sign in 14 of the 14 of 0.2 eV or more. It missed 4 distances between lines of unlike elements by 0.34 eV on average, or 0.16% (HSE06 by 0.26 eV and PBEsol by 0.53 eV), and by 0.5 at most. That met our own marks. It had no case like this one, with such a species on this sort of substrate, so these values' errors may be larger. The scale of Al is set in a metallic crystal, and carries over to other materials less well. On such scales r²SCAN's binding energies of gases were off from measurements by -0.1 to +0.1 eV for Sn, -1.2 to -0.3 eV for Ti, -1.1 to -0.3 eV for Cr, +0.3 to +0.4 eV for Fe and +0.2 to +0.9 eV for Co (at most 0.3%), and no other element was tested. A distance between such a line and another element's has that error too, and shifts between like compounds should be surer. On the molecules by which we chose the PAW files, r²SCAN's shifts differed on average from those of all-electron PySCF, whose whole core relaxes, by 0.15 eV for Al (6%; 6 molecules; 0.09 eV in the final-state part alone), 0.03 eV for O (2%; 8 molecules; 0.05 eV in the final-state part alone), 0.05 eV for C (1%; 10 molecules; 0.03 eV in the final-state part alone) and 0.18 eV for Si (7%; 6 molecules; 0.11 eV in the final-state part alone). In tests on a few insulators and semiconductors, a line moved by 0.03 eV on average and 0.16 at most with the holes twice as far apart, at the same coverage (21 holes, in PBEsol); by 0.03 eV on average and 0.10 at most with a thicker slab (9 holes, in PBEsol); by 0.01 eV on average and 0.08 at most with a finer k-mesh (15 holes, in PBEsol); by 0.03 eV on average and 0.13 at most with a cutoff of 600 eV and exact projectors (9 holes, in r²SCAN). Between our thin slabs of one compound, the distance of the substrate's own lines from each other varies by up to about 0.4 eV (0.7 in SrTiO₃). No shift of a surface species from a free molecule was checked against measurements, and such a one also has the error of the face's vacuum level. The lines are for this coverage, and include the field of the species in the other cells. In three PBEsol tests outside metals, a quarter of the coverage moved a line by 0.14 to 0.37 eV, or 14 to 27% of the species' change to the vacuum level. A line also depends on its structure: bonds 0.02 Å shorter moved one molecule's Hf 4f by 0.22 eV.", "substrate": {"about": "Its own lines are of a hole on one atom near the clean slab's middle, which is only 4 Å under its outermost atoms, moved by their initial-state shifts to the mean of that element's atoms there.", "binding_energy_eV": {"Si 2p3/2": {"r²SCAN": 108.64, "HSE06": 108.69, "PBEsol": 108.4}, "O 1s": {"r²SCAN": 537.97, "HSE06": 537.95, "PBEsol": 537.94}}, "electronic_permittivity_in_the_slab's_middle_in_r²SCAN": 2.2, "change_of_the_vacuum_level_from_the_clean_face's_in_r²SCAN_eV": -0.11}, "lines": [{"line": "Al 2p3/2", "atom": "Al1", "which_is": "Al in C3H8AlO2, bonded to 2 O, and to 2 O of the surface", "atoms_like_it_with_itself": 1, "bond_lengths_ang": {"O": [1.7, 1.73], "surface O": [1.72, 1.94]}, "height_over_the_clean_face's_outermost_heavy_atom_ang": 0.8, "binding_energy_eV": {"r²SCAN": 79.91, "HSE06": 79.9, "PBEsol": 79.73}, "shifts": [{"from": "free AlMe2(OiPr)'s Al bonded to O and 2 C", "eV": {"r²SCAN": 0.47, "HSE06": 0.47, "PBEsol": 0.36}, "initial-state_part_in_r²SCAN_eV": 0.82, "final-state_part_in_r²SCAN_eV": -0.35}], "in_r²SCAN": {"bader_charge_without_and_with_the_hole_e": [2.48, 2.97], "species'_gain_of_bader_electrons_with_the_hole": 0.25, "correction_for_the_hole's_images_already_included_eV": 2.17}}, {"line": "O 1s", "atom": "O2", "which_is": "O in C3H8AlO2, bonded to C and Al", "atoms_like_it_with_itself": 1, "bond_lengths_ang": {"C": [1.44], "Al": [1.73]}, "hydrogen_bonds": ["accepted from O, 1.58 Å from the H"], "height_over_the_clean_face's_outermost_heavy_atom_ang": 1.2, "binding_energy_eV": {"r²SCAN": 536.84, "HSE06": 536.82, "PBEsol": 536.97}, "shifts": [{"from": "the substrate's own line", "eV": {"r²SCAN": -1.13, "HSE06": -1.14, "PBEsol": -0.97}, "initial-state_part_in_r²SCAN_eV": -0.98, "final-state_part_in_r²SCAN_eV": -0.15}, {"from": "free AlMe2(OiPr)'s O bonded to C and Al", "eV": {"r²SCAN": 0.05, "HSE06": 0.07, "PBEsol": 0.05}, "initial-state_part_in_r²SCAN_eV": 0.6, "final-state_part_in_r²SCAN_eV": -0.55}], "in_r²SCAN": {"bader_charge_without_and_with_the_hole_e": [-1.37, -0.77], "species'_gain_of_bader_electrons_with_the_hole": 0.13, "correction_for_the_hole's_images_already_included_eV": 2.22}}, {"line": "C 1s", "atom": "C3", "which_is": "C in C3H8AlO2, bonded to H, O and 2 C", "atoms_like_it_with_itself": 1, "bond_lengths_ang": {"H": [1.1], "O": [1.44], "C": [1.52, 1.52]}, "height_over_the_clean_face's_outermost_heavy_atom_ang": 2.2, "binding_energy_eV": {"r²SCAN": 291.72, "HSE06": 291.77, "PBEsol": 291.74}, "shifts": [{"from": "free AlMe2(OiPr)'s C bonded to H, O and 2 C", "eV": {"r²SCAN": -0.18, "HSE06": -0.17, "PBEsol": -0.2}, "initial-state_part_in_r²SCAN_eV": 0.37, "final-state_part_in_r²SCAN_eV": -0.55}], "in_r²SCAN": {"bader_charge_without_and_with_the_hole_e": [0.52, -0.57], "species'_gain_of_bader_electrons_with_the_hole": 0.08, "correction_for_the_hole's_images_already_included_eV": 2.29}}, {"line": "O 1s", "atom": "O4", "which_is": "O in C3H8AlO2, bonded to H and Al", "atoms_like_it_with_itself": 1, "bond_lengths_ang": {"H": [0.95], "Al": [1.7]}, "height_over_the_clean_face's_outermost_heavy_atom_ang": 2.0, "binding_energy_eV": {"r²SCAN": 537.27, "HSE06": 537.24, "PBEsol": 537.3}, "shifts": [{"from": "the substrate's own line", "eV": {"r²SCAN": -0.7, "HSE06": -0.71, "PBEsol": -0.64}, "initial-state_part_in_r²SCAN_eV": -1.4, "final-state_part_in_r²SCAN_eV": 0.7}, {"from": "free H2O's O bonded to 2 H", "eV": {"r²SCAN": -2.63, "HSE06": -2.66, "PBEsol": -2.6}, "initial-state_part_in_r²SCAN_eV": -0.82, "final-state_part_in_r²SCAN_eV": -1.81}], "in_r²SCAN": {"bader_charge_without_and_with_the_hole_e": [-1.47, null], "species'_gain_of_bader_electrons_with_the_hole": 0.1, "correction_for_the_hole's_images_already_included_eV": 2.26}}, {"line": "C 1s", "atom": "C5", "which_is": "C in C3H8AlO2, bonded to 3 H and C", "atoms_like_it_with_itself": 2, "bond_lengths_ang": {"H": [1.09, 1.09, 1.09], "C": [1.52]}, "height_over_the_clean_face's_outermost_heavy_atom_ang": 3.3, "binding_energy_eV": {"r²SCAN": 290.06, "HSE06": 290.08, "PBEsol": 290.07}, "shifts": [{"from": "free AlMe2(OiPr)'s C bonded to 3 H and C", "eV": {"r²SCAN": -0.23, "HSE06": -0.22, "PBEsol": -0.26}, "initial-state_part_in_r²SCAN_eV": 0.25, "final-state_part_in_r²SCAN_eV": -0.48}], "in_r²SCAN": {"bader_charge_without_and_with_the_hole_e": [0.04, -1.09], "species'_gain_of_bader_electrons_with_the_hole": 0.06, "correction_for_the_hole's_images_already_included_eV": 2.38}}, {"line": "O 1s", "atom": "O6", "which_is": "surface O bonded to H and Si, and to Al of the species", "atoms_like_it_with_itself": 1, "bond_lengths_ang": {"H": [0.97], "Si": [1.68], "species Al": [1.94]}, "height_over_the_clean_face's_outermost_heavy_atom_ang": 0.0, "binding_energy_eV": {"r²SCAN": 540.16, "HSE06": 540.15, "PBEsol": 540.04}, "shifts": [{"from": "the substrate's own line", "eV": {"r²SCAN": 2.19, "HSE06": 2.2, "PBEsol": 2.1}, "initial-state_part_in_r²SCAN_eV": 1.76, "final-state_part_in_r²SCAN_eV": 0.43}], "in_r²SCAN": {"bader_charge_without_and_with_the_hole_e": [-1.51, null], "correction_for_the_hole's_images_already_included_eV": 2.07}}, {"line": "O 1s", "atom": "O7", "which_is": "surface O bonded to Si, and to Al of the species", "atoms_like_it_with_itself": 1, "bond_lengths_ang": {"Si": [1.59], "species Al": [1.72]}, "height_over_the_clean_face's_outermost_heavy_atom_ang": -0.3, "binding_energy_eV": {"r²SCAN": 536.94, "HSE06": 536.9, "PBEsol": 536.95}, "shifts": [{"from": "the substrate's own line", "eV": {"r²SCAN": -1.04, "HSE06": -1.05, "PBEsol": -0.99}, "initial-state_part_in_r²SCAN_eV": -1.01, "final-state_part_in_r²SCAN_eV": -0.03}], "in_r²SCAN": {"bader_charge_without_and_with_the_hole_e": [-1.62, -0.88], "correction_for_the_hole's_images_already_included_eV": 2.05}}], "agreement_of_the_functionals": {"shifts_whose_sign_they_agree_on": 8, "shifts_whose_sign_they_disagree_on": 0, "other_shifts_within_0.1_eV_of_zero_in_one_or_more": 1, "their_mean_span": "0.07 eV, or 8% of the shifts' mean size"}, "clean_face's_top_atoms'_binding_energies_in_r²SCAN_eV": ["O bonded to H and Si, 0.3 Å deep: 538.52", "O bonded to 2 Si, 1.3 Å deep: 538.13", "O bonded to 2 Si, 1.9 Å deep: 538.04", "O bonded to 2 Si, 2.9 Å deep: 537.98"], "structure": {"about": "In Å, with z along the outward normal. The atoms with lines are numbered, and the rest of the species and the slab's nearest atoms follow.", "cell_ang": [[12.857, 0.0, 0.0], [-2.052, 12.692, 0.0], [0.0, 0.0, 23.0]], "atoms": ["Al1 0.00 0.00 0.00", "O2 -0.17 1.67 0.41", "C3 0.63 2.35 1.39", "O4 0.46 -1.10 1.22", "C5 -0.28 2.93 2.46", "O6 1.74 -0.06 -0.85", "O7 -1.22 -0.42 -1.14", "C 1.45 3.43 0.69", "H 0.30 3.45 3.22", "H -0.86 2.13 2.93", "H -0.98 3.64 2.01", "H 1.31 1.62 1.85", "H 2.09 2.99 -0.08", "H 0.79 4.16 0.22", "H 2.09 3.95 1.41", "H -0.04 -1.87 1.48", "H 2.19 -0.87 -0.56", "H -1.25 2.58 -0.29", "Si -1.58 -1.01 -2.57", "Si 2.18 0.66 -2.31", "O 0.86 1.51 -2.63", "O -1.93 3.16 -0.77", "O -1.13 0.07 -3.71", "O -0.77 -2.39 -2.80", "O 2.41 -0.53 -3.37", "O -0.29 4.82 -2.13", "O 3.47 1.59 -2.14", "O -3.14 -1.40 -2.80", "Si -0.35 1.48 -3.72", "O 2.24 4.95 -2.81", "Si -1.57 3.82 -2.19", "O 2.33 -3.49 -1.14", "Si 0.78 5.57 -3.08"]}, "run_times": ["the ground state of a slab in VASP, in PBEsol and then r²SCAN and then HSE06, with its answer to a field (125 atoms): 1,602 s on 16 vCPUs (AMD EPYC).", "a core hole of a slab in VASP, in PBEsol and then r²SCAN and then HSE06, 7 runs (125 atoms): 548 to 887 s each on 16 vCPUs (AMD EPYC, Intel Xeon)."]}